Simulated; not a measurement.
{"material": "amorphous AlTaO₄ on monolayer WS₂", "family": "amorphous insulators on monolayer channels", "design": {"channel": "WS2", "host": "Ta", "guest": "Al", "share": 0.5, "nitrogen": 0}, "what": "one periodic stack of amorphous AlTaO₄ and monolayer WS₂, with two interfaces", "formula": "Al20Ta20W12H8O84S24", "method": "A stack is periodic, with one perfect trigonal prismatic sheet of 12 formula units between the two faces of a film of the insulator. The film was melted and quenched alone by the learned potential PET-MAD, with every mass set to 25 u, and four hydrogens on each face, which extra anions balance (two H₂O in an oxide). Restraints kept it within 21 Å, the anions apart, and each hydrogen on an anion near its face. That potential, with D3's dispersion, laid the sheet on the film and set the stack's height. Then r²SCAN+rVV10 relaxed its atoms for up to about eight steps at Γ, and r²SCAN at one other k-point lined up the sheet and the film's middle by the potentials at their atoms. The insulator's edges are medians over 6 cells of the glass alone, which PET-MAD quenched and r²SCAN relaxed. They are from PBE0 with 1/ε∞ of exact exchange, in one snapshot of PET-MAD's zero-point and 300 K vibrations. The sheet is cut from the 2H crystal, as r²SCAN+rVV10 relaxes that. Its edges are the free sheet's in HSE06, each moved as spin–orbit coupling moves r²SCAN's. The code is our DFT code, but for the crystal, the spin–orbit shifts and the glass's ε∞, which are VASP's.", "check_against_measurements": {"summary": "This method failed its check, against 20 barriers for holes by photoemission on MoS₂ and WS₂ of one or more layers. A change of insulator was 1.31 eV off (root mean square), where 0.5 was allowed and predicting no change gives 1.28. The values were 1.0 eV off, and the worst, one each of TiO₂ and ZnO, 2.5 eV. Three changes of channel on silica were 0.95 eV off, against 0.57. Six conduction edges by internal photoemission were from 0.4 eV too low to 1.4 eV too high. These figures are from before hydrogen was tethered to the anions in the melt. The channel's gap, which the barrier for electrons subtracts, is unchecked, as are the density, the permittivity and the bonds.", "properties": {}}, "caveats": ["The barriers rest on the dipoles of the film's faces, which the potential and the assumed amount of hydrogen set, and the standard errors leave that out. The potential feels no long-range field, and nothing keeps a film unpolarised. So a stack's barriers are for the film's middle, between faces whose own can differ by 2 eV. An insulator that is grown on a sheet may meet it quite differently, and its screening of the sheet's gap isn't included.", "A stack has a gap if r²SCAN gives it over 0.3 eV at its one k-point. The others are averaged in, and the mean is unsound if they are the majority.", "By our own rule, a cell is partly crystallised if its cations' strongest Bragg peak is over half a perfect crystal's. Glassy ones have 0.15 to 0.4 of it, and some lie between.", "The hybrid's gaps of these glasses can miss those of real films by about 2 eV either way. Silica's is 9.9 eV against a measured 8.9 (Afanas'ev and Stesmans, 2000).", "The quick quench leaves defects in some films, such as molecules of water, or silicon with under four anions."], "against_photoemission": "This very pair wasn't compared. In the check's Al₂O₃ on monolayer WS₂, the barrier for holes is 0.32 eV above one group's measured value. This design may miss by another amount.", "this_stack": {"electron_barrier_ev": 2.167, "hole_barrier_ev": 2.104, "r2scan_gap_at_one_k_point_ev": 2.447}, "mean_of_all_stacks": {"electron_barrier_ev": 1.162, "hole_barrier_ev": 3.11, "percent_with_a_gap": 100.0}, "partly_crystallised": false, "strongest_bragg_peak_of_the_cations": 0.274, "closest_pair_across_without_hydrogen": {"atoms": "S–O", "angstrom": 2.72}, "hydrogens_on_no_anion": 0, "oxygens_with_two_or_more_hydrogens": 1, "quench_ps": 13.8, "structure_from_learned_potential": {"lattice_angstrom": [[10.97, 0.0, 0.0], [-5.485, 9.5, 0.0], [0.0, 0.0, 28.653]], "sites_fractional": [["W", 0.1689, 0.6641, 0.0588], ["S", 0.8349, 0.331, 0.0035], ["S", 0.8343, 0.3322, 0.1117], ["W", 0.3359, 0.9977, 0.059], ["S", 0.0023, 0.6641, 0.0045], ["S", 0.001, 0.6632, 0.113], ["W", 0.1684, 0.165, 0.0583], ["S", 0.8357, 0.8307, 0.0042], ["S", 0.8352, 0.8318, 0.1128], ["W", 0.3351, 0.4977, 0.0587], ["S", 0.0017, 0.1643, 0.0035], ["S", 0.0019, 0.1646, 0.1123], ["W", 0.502, 0.831, 0.0589], ["S", 0.1687, 0.4982, 0.0041], ["S", 0.1668, 0.4962, 0.113], ["W", 0.501, 0.3309, 0.0585], ["S", 0.169, 0.9974, 0.0049], ["S", 0.1684, 0.9981, 0.1131], ["W", 0.6678, 0.664, 0.0586], ["S", 0.3352, 0.3316, 0.0039], ["S", 0.3345, 0.331, 0.113], ["W", 0.8358, 0.9983, 0.0582], ["S", 0.5019, 0.6648, 0.0043], ["S", 0.5019, 0.6644, 0.1134], ["W", 0.6681, 0.1646, 0.0582], ["S", 0.3352, 0.831, 0.0045], ["S", 0.335, 0.831, 0.1134], ["W", 0.834, 0.4977, 0.058], ["S", 0.5011, 0.1637, 0.0041], ["S", 0.5025, 0.1651, 0.1132], ["W", 0.0018, 0.8305, 0.059], ["S", 0.6677, 0.4978, 0.0038], ["S", 0.6685, 0.4977, 0.1128], ["W", 0.0016, 0.3307, 0.0581], ["S", 0.6681, 0.9973, 0.0041], ["S", 0.6701, 0.9996, 0.1129], ["Ta", 0.116, 0.0842, 0.7643], ["O", 0.3624, 0.9878, 0.246], ["O", 0.4014, 0.784, 0.4881], ["O", 0.3443, 0.8803, 0.5753], ["O", 0.4614, 0.9434, 0.4066], ["O", 0.2357, 0.5472, 0.3085], ["O", 0.1084, 0.9242, 0.7347], ["Al", 0.1805, 0.8759, 0.2613], ["Al", 0.9812, 0.4862, 0.7068], ["O", 0.4702, 0.1322, 0.4666], ["Ta", 0.5377, 0.1607, 0.4047], ["Al", 0.5115, 0.4939, 0.7818], ["Al", 0.6135, 0.7654, 0.2689], ["O", 0.9663, 0.0986, 0.5703], ["O", 0.2064, 0.8646, 0.3202], ["O", 0.532, 0.1687, 0.719], ["O", 0.8559, 0.7283, 0.7006], ["O", 0.0424, 0.9025, 0.2501], ["O", 0.1769, 0.78, 0.4195], ["Al", 0.5743, 0.497, 0.4219], ["Ta", 0.303, 0.7077, 0.5452], ["O", 0.7272, 0.5766, 0.4598], ["O", 0.9314, 0.2769, 0.1902], ["O", 0.8538, 0.5571, 0.5534], ["Ta", 0.7735, 0.793, 0.7407], ["O", 0.8257, 0.3901, 0.738], ["O", 0.088, 0.0054, 0.8293], ["O", 0.1948, 0.8043, 0.8166], ["Ta", 0.6912, 0.2093, 0.7557], ["O", 0.996, 0.1704, 0.3683], ["O", 0.5517, 0.3369, 0.4015], ["O", 0.9066, 0.9742, 0.7595], ["Ta", 0.4204, 0.0161, 0.6225], ["O", 0.4833, 0.3866, 0.8277], ["O", 0.3653, 0.7802, 0.744], ["O", 0.0915, 0.4045, 0.7139], ["O", 0.2005, 0.265, 0.4371], ["O", 0.1301, 0.6905, 0.2488], ["Ta", 0.0624, 0.8185, 0.6743], ["Ta", 0.5624, 0.0384, 0.2943], ["O", 0.6699, 0.6579, 0.7847], ["O", 0.1688, 0.3409, 0.6189], ["O", 0.6969, 0.7153, 0.5471], ["Ta", 0.8729, 0.2256, 0.2474], ["O", 0.7098, 0.9938, 0.5426], ["O", 0.4973, 0.5913, 0.2813], ["Ta", 0.3856, 0.5402, 0.3352], ["Al", 0.089, 0.5613, 0.2965], ["Al", 0.5667, 0.2116, 0.5159], ["O", 0.6693, 0.1561, 0.2445], ["O", 0.4487, 0.4921, 0.461], ["O", 0.5925, 0.6024, 0.3723], ["O", 0.2772, 0.2222, 0.555], ["Al", 0.1684, 0.2008, 0.3811], ["O", 0.4856, 0.1102, 0.3381], ["O", 0.4929, 0.1546, 0.5719], ["O", 0.7413, 0.8936, 0.6281], ["Ta", 0.2551, 0.4203, 0.4746], ["O", 0.7332, 0.2358, 0.5087], ["O", 0.5114, 0.4142, 0.7265], ["O", 0.9268, 0.0913, 0.2596], ["O", 0.7165, 0.0727, 0.7283], ["O", 0.0731, 0.6648, 0.7214], ["O", 0.5706, 0.0063, 0.6453], ["O", 0.7681, 0.8202, 0.3035], ["O", 0.2086, 0.1988, 0.7089], ["O", 0.0216, 0.6186, 0.3425], ["O", 0.3287, 0.1501, 0.7752], ["Al", 0.2018, 0.7192, 0.7656], ["O", 0.0824, 0.2943, 0.5132], ["O", 0.383, 0.5896, 0.673], ["O", 0.4032, 0.6825, 0.3788], ["O", 0.2994, 0.3499, 0.3494], ["O", 0.8644, 0.122, 0.4586], ["O", 0.7379, 0.8248, 0.2209], ["O", 0.8463, 0.2064, 0.8068], ["O", 0.1447, 0.5422, 0.7938], ["O", 0.5224, 0.856, 0.2781], ["Ta", 0.8189, 0.0941, 0.3935], ["O", 0.2005, 0.5944, 0.6049], ["O", 0.1598, 0.0342, 0.3803], ["Ta", 0.3537, 0.5315, 0.6123], ["Al", 0.4545, 0.2193, 0.824], ["Ta", 0.3401, 0.7605, 0.4249], ["O", 0.9061, 0.768, 0.3746], ["Al", 0.1904, 0.4209, 0.7645], ["Al", 0.1362, 0.2417, 0.5638], ["Ta", 0.857, 0.1707, 0.5223], ["O", 0.1159, 0.253, 0.7883], ["O", 0.4674, 0.452, 0.6074], ["Al", 0.7089, 0.994, 0.6737], ["Al", 0.7489, 0.7661, 0.3631], ["O", 0.31, 0.5245, 0.5388], ["Ta", 0.1902, 0.9337, 0.856], ["O", 0.7426, 0.902, 0.3935], ["O", 0.6261, 0.8078, 0.7116], ["O", 0.0055, 0.6734, 0.6301], ["O", 0.954, 0.4204, 0.6492], ["O", 0.4075, 0.196, 0.6432], ["Al", 0.0305, 0.3097, 0.6591], ["Ta", 0.3993, 0.232, 0.7094], ["O", 0.473, 0.7288, 0.587], ["Al", 0.6545, 0.8359, 0.5733], ["Al", 0.9235, 0.0112, 0.6231], ["Al", 0.4341, 0.2868, 0.5834], ["Al", 0.8995, 0.9215, 0.2595], ["O", 0.1138, 0.6363, 0.5308], ["Al", 0.439, 0.6873, 0.7241], ["O", 0.931, 0.3441, 0.5665], ["O", 0.2643, 0.9165, 0.6625], ["Ta", 0.9996, 0.5286, 0.5862], ["O", 0.0281, 0.9441, 0.6411], ["O", 0.722, 0.0836, 0.3287], ["O", 0.2174, 0.545, 0.4442], ["O", 0.6009, 0.2012, 0.8122], ["O", 0.1022, 0.8348, 0.9107], ["Ta", 0.7093, 0.5648, 0.5236], ["Ta", 0.0999, 0.8438, 0.3727], ["O", 0.5663, 0.3748, 0.533], ["O", 0.7233, 0.2056, 0.4053], ["O", 0.9053, 0.1285, 0.6624], ["O", 0.3614, 0.0897, 0.8678], ["O", 0.3789, 0.5361, 0.7648], ["O", 0.9581, 0.3944, 0.2804], ["H", 0.13, 0.6582, 0.2176], ["H", 0.3933, 0.0382, 0.217], ["H", 0.9338, 0.5471, 0.3553], ["H", 0.7311, 0.8367, 0.1879], ["H", 0.8484, 0.2421, 0.8376], ["H", 0.9378, 0.2127, 0.8001], ["H", 0.1041, 0.8737, 0.9414], ["H", 0.1586, 0.5545, 0.8269]]}, "structure_after_r2scan": {"lattice_angstrom": [[10.97, 0.0, 0.0], [-5.485, 9.5, 0.0], [0.0, 0.0, 28.653]], "sites_fractional": [["W", 0.2033, 0.7174, 0.0674], ["S", 0.8694, 0.3844, 0.012], ["S", 0.8693, 0.3859, 0.1213], ["W", 0.3702, 0.0512, 0.067], ["S", 0.037, 0.7171, 0.0128], ["S", 0.0359, 0.7173, 0.122], ["W", 0.203, 0.2177, 0.0665], ["S", 0.8702, 0.8846, 0.0122], ["S", 0.8712, 0.8859, 0.1212], ["W", 0.3693, 0.5507, 0.0672], ["S", 0.0364, 0.2183, 0.0119], ["S", 0.0375, 0.2178, 0.1215], ["W", 0.5371, 0.8851, 0.0672], ["S", 0.203, 0.5512, 0.0125], ["S", 0.2021, 0.5498, 0.1222], ["W", 0.5363, 0.3845, 0.0669], ["S", 0.2036, 0.0506, 0.0121], ["S", 0.2034, 0.0515, 0.1217], ["W", 0.703, 0.7178, 0.0669], ["S", 0.37, 0.3851, 0.0121], ["S", 0.3691, 0.3836, 0.1217], ["W", 0.8705, 0.0522, 0.0668], ["S", 0.536, 0.7179, 0.0124], ["S", 0.5362, 0.7179, 0.1217], ["W", 0.7033, 0.2183, 0.0671], ["S", 0.3698, 0.8839, 0.0125], ["S", 0.3704, 0.885, 0.122], ["W", 0.8689, 0.551, 0.0667], ["S", 0.5365, 0.2178, 0.0122], ["S", 0.5366, 0.2181, 0.1219], ["W", 0.037, 0.8843, 0.067], ["S", 0.7025, 0.5512, 0.012], ["S", 0.7028, 0.5511, 0.1217], ["W", 0.0358, 0.3842, 0.0671], ["S", 0.7031, 0.0515, 0.0123], ["S", 0.7046, 0.0524, 0.1221], ["Ta", 0.1006, 0.0761, 0.7597], ["O", 0.3428, 0.9389, 0.2458], ["O", 0.4067, 0.7764, 0.4892], ["O", 0.3248, 0.8632, 0.5742], ["O", 0.4918, 0.933, 0.4083], ["O", 0.2222, 0.5136, 0.3092], ["O", 0.0925, 0.9146, 0.7316], ["Al", 0.1585, 0.8315, 0.2607], ["Al", 0.9719, 0.483, 0.7021], ["O", 0.4641, 0.1184, 0.4618], ["Ta", 0.541, 0.1452, 0.4011], ["Al", 0.4966, 0.4858, 0.7762], ["Al", 0.6069, 0.7342, 0.269], ["O", 0.9638, 0.0913, 0.5659], ["O", 0.1879, 0.8362, 0.32], ["O", 0.5244, 0.1704, 0.7098], ["O", 0.8435, 0.7229, 0.6947], ["O", 0.0286, 0.8674, 0.246], ["O", 0.1983, 0.7748, 0.4202], ["Al", 0.5811, 0.4797, 0.4204], ["Ta", 0.2926, 0.6954, 0.5425], ["O", 0.7386, 0.5641, 0.456], ["O", 0.9293, 0.2867, 0.1999], ["O", 0.8423, 0.5502, 0.5506], ["Ta", 0.7588, 0.7848, 0.7349], ["O", 0.8147, 0.3889, 0.7329], ["O", 0.0795, 0.0049, 0.8251], ["O", 0.1687, 0.7943, 0.8152], ["Ta", 0.6792, 0.2066, 0.7484], ["O", 0.9948, 0.1479, 0.3686], ["O", 0.5593, 0.3231, 0.3973], ["O", 0.8915, 0.9652, 0.7556], ["Ta", 0.4062, 0.0068, 0.6183], ["O", 0.4733, 0.3765, 0.8212], ["O", 0.3502, 0.7749, 0.7433], ["O", 0.0798, 0.3985, 0.7094], ["O", 0.2103, 0.2476, 0.4382], ["O", 0.0925, 0.6397, 0.255], ["Ta", 0.0516, 0.8113, 0.6707], ["Ta", 0.549, 0.0043, 0.292], ["O", 0.6569, 0.6487, 0.7786], ["O", 0.1596, 0.3322, 0.6161], ["O", 0.6843, 0.7052, 0.5415], ["Ta", 0.8592, 0.199, 0.2528], ["O", 0.7047, 0.9853, 0.5401], ["O", 0.4888, 0.5604, 0.2813], ["Ta", 0.3784, 0.5171, 0.3349], ["Al", 0.0688, 0.5205, 0.3045], ["Al", 0.5561, 0.1973, 0.5119], ["O", 0.6548, 0.1241, 0.2432], ["O", 0.4716, 0.4723, 0.4675], ["O", 0.5899, 0.5857, 0.373], ["O", 0.28, 0.2532, 0.5422], ["Al", 0.1675, 0.1799, 0.3825], ["O", 0.4746, 0.0766, 0.3373], ["O", 0.4618, 0.1328, 0.5646], ["O", 0.7341, 0.8852, 0.6243], ["Ta", 0.2711, 0.3992, 0.4776], ["O", 0.7234, 0.2233, 0.5046], ["O", 0.49, 0.4056, 0.7202], ["O", 0.9139, 0.061, 0.2544], ["O", 0.7063, 0.0698, 0.7223], ["O", 0.0622, 0.6606, 0.7181], ["O", 0.562, 0.0024, 0.6389], ["O", 0.7633, 0.7945, 0.303], ["O", 0.1901, 0.1869, 0.7032], ["O", 0.0223, 0.5898, 0.3528], ["O", 0.3166, 0.141, 0.7678], ["Al", 0.1856, 0.7139, 0.7646], ["O", 0.0737, 0.2914, 0.5081], ["O", 0.3701, 0.5852, 0.6713], ["O", 0.4054, 0.6749, 0.3728], ["O", 0.2985, 0.3286, 0.3512], ["O", 0.8556, 0.1041, 0.4558], ["O", 0.7264, 0.7869, 0.2204], ["O", 0.8449, 0.2236, 0.8021], ["O", 0.1307, 0.5359, 0.7899], ["O", 0.5155, 0.8245, 0.2765], ["Ta", 0.8139, 0.0745, 0.3906], ["O", 0.1881, 0.5817, 0.6019], ["O", 0.1632, 0.0153, 0.3819], ["Ta", 0.3463, 0.5252, 0.6106], ["Al", 0.4404, 0.2078, 0.817], ["Ta", 0.3576, 0.7516, 0.4241], ["O", 0.9069, 0.7529, 0.3758], ["Al", 0.1773, 0.4163, 0.7607], ["Al", 0.126, 0.2434, 0.56], ["Ta", 0.8494, 0.1611, 0.5182], ["O", 0.1036, 0.2469, 0.7831], ["O", 0.4587, 0.4441, 0.6053], ["Al", 0.6982, 0.9887, 0.6679], ["Al", 0.7481, 0.7475, 0.3631], ["O", 0.3062, 0.5171, 0.5385], ["Ta", 0.1745, 0.9294, 0.8545], ["O", 0.7397, 0.8829, 0.3925], ["O", 0.6118, 0.8036, 0.7072], ["O", 0.0009, 0.668, 0.6264], ["O", 0.9403, 0.4127, 0.6452], ["O", 0.3855, 0.1862, 0.6356], ["Al", 0.0189, 0.3041, 0.6547], ["Ta", 0.3819, 0.2236, 0.7025], ["O", 0.4648, 0.7222, 0.586], ["Al", 0.6445, 0.8248, 0.5696], ["Al", 0.916, 0.0051, 0.6189], ["Al", 0.4232, 0.2817, 0.5771], ["Al", 0.8894, 0.892, 0.2568], ["O", 0.1039, 0.6218, 0.5262], ["Al", 0.4254, 0.6851, 0.7218], ["O", 0.921, 0.3332, 0.5637], ["O", 0.2555, 0.9143, 0.6611], ["Ta", 0.9878, 0.5198, 0.5816], ["O", 0.0213, 0.939, 0.6369], ["O", 0.7156, 0.0564, 0.3247], ["O", 0.256, 0.5349, 0.4442], ["O", 0.5843, 0.186, 0.8045], ["O", 0.0865, 0.8472, 0.9113], ["Ta", 0.6968, 0.5536, 0.5184], ["Ta", 0.0996, 0.8237, 0.3752], ["O", 0.5659, 0.3612, 0.5324], ["O", 0.7293, 0.1978, 0.3999], ["O", 0.8945, 0.1223, 0.6572], ["O", 0.35, 0.082, 0.8616], ["O", 0.3654, 0.5316, 0.7616], ["O", 0.9338, 0.3493, 0.2949], ["H", 0.0543, 0.5903, 0.226], ["H", 0.3718, 0.9729, 0.2145], ["H", 0.9432, 0.5207, 0.3706], ["H", 0.7136, 0.8044, 0.1885], ["H", 0.8013, 0.1707, 0.8299], ["H", 0.9256, 0.2104, 0.7945], ["H", 0.1012, 0.8824, 0.9429], ["H", 0.0749, 0.5095, 0.8178]]}, "definitions": "The barrier for holes is the channel's valence edge less the insulator's, and that for electrons is the insulator's conduction edge less the channel's. By our own rule, the glass's valence edge passes over one filled level for every 20 anions, which in oxides usually puts it 0.2 to 0.7 eV under the highest, and with nitrogen can put it further. Its conduction edge passes over up to as many empty levels that are spread over fewer than ten atoms.", "run_times": ["r²SCAN and HSE06 on the channel in our DFT code, 2 runs (3 to 12 atoms): 22 to 28 s each on 16 vCPUs (AMD EPYC, Intel Xeon).", "melt, quench and vibrations of the glass with PET-MAD, 6 runs (108 atoms): 1,697 to 1,790 s each on 4 vCPUs (AMD EPYC).", "r²SCAN relaxation of the glass in our DFT code, 6 runs (108 atoms): 125 to 575 s each on 16 vCPUs (AMD EPYC).", "levels of the glass in our DFT code, once with HSE06 and twice with dielectric-dependent PBE0, 6 runs (108 atoms): 189 to 618 s each on 16 vCPUs (AMD EPYC, Intel Xeon).", "melt and quench of the film with PET-MAD, 16 runs (132 atoms): 754 to 1,590 s each on 4 vCPUs (Intel Xeon).", "relaxation of the sheet on the film with PET-MAD and D3, 16 runs (168 atoms): 321 to 772 s each on 4 vCPUs (AMD EPYC).", "r²SCAN+rVV10 relaxation of the stack in our DFT code, 16 runs (168 atoms): 78 to 304 s each on 16 vCPUs (AMD EPYC, Intel Xeon)."]}